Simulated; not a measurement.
{"formula": "AgNp4O12", "space_group": "P-1", "property": "magnetic ordering temperature, exchange couplings and magnons", "method": {"name": "r²SCAN linear response, with a classical Monte Carlo", "program": "The DFT code and UppASD 6.0.2", "known_error": "Our tests had too few crystals with such spins to give its error."}, "notes": ["These values belong to the calculated collinear order, which may well not be the real one, and another order would have others.", "The spins are turned slightly, with all the electrons free to relax, and the energy is mapped on E = −Σ J e·e over pairs of unit vectors, so a positive J favours parallel spins.", "The response is on a k-mesh of 120 points, with 182 empty bands and a smearing of 0.05 eV.", "The response leaves out the U with which the crystal was relaxed.", "The Curie–Weiss temperature is much rougher than an ordering temperature, and can have the wrong sign where couplings compete.", "An element's sites are numbered as they come in the structure.", "The remaining notes are on the crystal's structure and ground state.", "The ground state's moments on neptunium are the spins alone, without the orbital moments that spin–orbit coupling brings. The real moments on neptunium, and their order, may be quite different, or they may vanish.", "With spin–orbit coupling a gap in r²SCAN+U is usually too narrow, so it needn't be nearer the real one than the gap without.", "r²SCAN+U can choose the wrong magnetic order, or give one to a crystal that really has none.", "With a U, an order of the f orbitals can distort a crystal far more than it really does."], "caution": "Some of these results are doubtful; see the notes after them.", "values": {"curie_temperature_K": null}, "structure": {"cell": {"a": 7.069, "b": 7.114, "c": 7.116, "alpha": 109.12, "beta": 108.55, "gamma": 109.22}, "sites": [["Ag", "1a", 0, 0, 0], ["Np", "1b", 0, 0, 0.5], ["Np", "1c", 0, 0.5, 0], ["Np", "1d", 0.5, 0, 0], ["Np", "1h", 0.5, 0.5, 0.5], ["O", "2i", 0.0321, 0.273, 0.7274], ["O", "2i", 0.1848, 0.1839, 0.4077], ["O", "2i", 0.2003, 0.7996, 0.991], ["O", "2i", 0.2627, 0.5366, 0.2147], ["O", "2i", 0.326, 0.0472, 0.7785], ["O", "2i", 0.4601, 0.6889, 0.7236]], "relaxed_in": "r²SCAN+U (U = 1 eV on Np)", "starting_structure": "a calculated one from the Alexandria database"}, "ground_state": {"method": "r²SCAN+U", "program": "dft", "energy_above_hull_meV_per_atom": 7, "magnetic_order": "ferrimagnetic"}, "notes_on_the_results": {"notes": ["Because of the f moments of Np, none of the figures below is given as a value.", "In this calculation it is an insulator. Its spins are Np4 1.97, Np2 1.06, Np1 1.01 and Np3 1.03 μB, with what they induce around them. Spin–orbit coupling is left out, and the functional describes the f moments of Np badly, so what follows may be far from the truth.", "The chief couplings in meV, each with the first atom's number of such neighbours and how their spins lie: Np4–Np1 +0.45 (2 at 4.11 Å, opposed); Np2–Np3 −3.14 (2 at 4.11 Å, opposed); Np4–Np3 −3.70 (2 at 4.13 Å, opposed); Np2–Np1 −4.21 (2 at 4.13 Å, opposed); Np4–Np2 +0.92 (2 at 4.14 Å, parallel); Np1–Np3 −1.80 (2 at 4.14 Å, parallel).", "All of one atom's couplings add up to: Np4 +8.23, Np2 +17.2, Np1 +3.55, Np3 +9.68 meV. In such a sum each counts as positive where it favours this order. The model fades them out between 7 and 14 Å, and each sum is of the faded ones, though the chief couplings are given whole. In the model, parallel spins lie 10 meV per spin above this order, with the structure held.", "Cooled in UppASD, the model ends in another collinear order, 1.2 meV per spin below this order. That gain is 19.3% of the cooled state's energy. In that state the Np1–Np3 pairs at 4.14 Å that are parallel in this order have a mean cosine of −1.00, and the Np4–Np2 pairs at 4.14 Å that are parallel in this order have a mean cosine of −1.00.", "In a classical Monte Carlo (UppASD) the cooled state orders at 29 K, against 50 K in mean field. That state isn't the collinear order that was calculated. Couplings from small turns may not hold so far from the calculated order, so they suggest only that turning some spins would lower it. The Curie–Weiss temperature is −29 K for these classical spins. In a ferrimagnet the Curie–Weiss temperature describes only the susceptibility far above the transition, and says little about the transition itself.", "In our tests this response put near neighbours' couplings up to about 4 meV too far in favour of the order that it started from. With couplings as weak as these, that can decide whether the order is stable, and raise its temperature and its magnons' energies and speeds.", "With the same couplings, quantum spins that all had one S would have mean-field and Curie–Weiss temperatures (S + 1)/S times as large as these classical ones. But the model's moments differ in size, and if the real spins do too, no such factor holds.", "The remaining notes are on the crystal's structure and ground state.", "The crystal's relaxation began in space group I4/mmm with 17 atoms in the primitive cell, and didn't keep that symmetry.", "Against the structure on which the magnetic orders were first compared, the lowest one's relaxation strains the crystal by up to 2.9% and shifts atoms by up to 0.25 Å."]}, "run_times": {"this_property": ["r²SCAN single point (17 atoms, 4×4×4 k-mesh, spin-polarised, light settings): 15 s on 16 vCPUs (AMD EPYC).", "r²SCAN single point with exchange couplings (17 atoms, 120 k-points, spin-polarised): 18 min on 32 vCPUs (Intel Xeon).", "UppASD, classical Heisenberg Monte Carlo temperature scan with the model's ground state (4 spins and 340 couplings per cell, supercells of some thousands of spins): 20 s on 16 vCPUs (Intel Xeon).", "Together these used 9.5 vCPU-hours."]}}